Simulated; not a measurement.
{"material": "amorphous SiO₂/largely crystalline HfO₂ with an oxide layer of 50% Al and 50% Ti, at 3.6×10¹⁴ cations/cm²", "family": "thinner and thicker dipole layers between amorphous silica and largely crystalline hafnia", "design": {"dopant": "Al", "codopant": "Ti", "share": 50, "cations": 4}, "added_cations_1e14_per_cm2": {"Al": 1.81, "Ti": 1.81}, "method": "Learned potentials made this structure. NEP89 quenched the two films, and PET-MAD relaxed them, and then, with every mass set to 25 u, melted the middle of the stack at 5000 K, held it at 3200 K for 4.5 ps, cooled it to 1400 K in 9 ps and then to 100 K, and relaxed it. r²SCAN at 500 eV (PAW, Γ point, dipole correction) then relaxed it for up to 12 steps, towards 0.12 eV/Å. Atoms tagged 0 stayed where the potentials put them, and those tagged 2 moved as one body. The undoped stacks' and crystalline oxides' values were calculated beforehand in the DFT code, with the same PAW files. A threshold shift is the vacuum step of a blank, which is the same stack with a layer of HfO₂, less this stack's. The blank's layer has as many cations as this one. What HSE06 adds to the blank is taken from a blank with eight. No cell was tested for whether bonds still join the silica to the hafnia.", "check_against_measurements": "At this dose the method failed its check. With La, Al and Y, mean shifts from the blank were 0.165 V off, where predicting no shift gives 0.166, though the three came out in the measured order. From the stack with no layer, which wasn't the check's zero, they were 0.05 V off. The measured values were interpolated or scaled from other doses, and the other elements and quantities are unchecked at this one. Measured with Al alone, in other stacks: +40 mV for each 10¹⁴/cm² (Suarez-Segovia et al., IEEE Electron Device Letters), and +0.12 V for 0.56 nm of its oxide (Zheng et al., IEEE Transactions on Electron Devices, 2022). Measured with Ti alone, in other stacks: about +0.25 V for 1 nm of its oxide (Maeng et al., Applied Physics Letters 96, 082905, 2010).", "limits": "There is no silicon channel, gate metal or fixed charge, and the layer was put at the interface by hand. The potentials have no explicit long-range electrostatics. PET-MAD's energies favour large dipoles more than r²SCAN's do, so it probably exaggerates differences between layers. The slab's free faces can set its gap. The melt's height is fixed by an assumed volume for each oxide, which the added thickness mostly repeats.", "note": "This is one small glass. Its step scatters from glass to glass by 0.6 to 1.2 V, depending on the layer, so only the mean of many is a prediction. A state's shares are as the DFT code divides it among the atoms, and another division would give other shares.", "zero_of_the_shifts": "The blank only adds HfO₂ to HfO₂, which should shift nothing, yet its vacuum step lies 0.21 ± 0.05 V from that of the stack with no layer, for an unknown cause. So the zero of these shifts is unsure by about that much, and those from the blank were mostly more negative than the measured ones.", "threshold_shift_of_all_cells_V": {"mean": 0.027, "standard_error": 0.071, "cells": 127, "mean_from_the_stack_with_no_layer": 0.244}, "r2SCAN": {"vacuum_step_hafnia_less_silica_eV": -1.431, "slab_gap_eV": 3.404, "highest_filled_state_shares": {"Si": 0.0, "O": 0.95, "Hf": 0.05, "Al": 0.0, "Ti": 0.0}, "lowest_empty_state_shares": {"Si": 0.02, "O": 0.19, "Hf": 0.02, "Al": 0.0, "Ti": 0.77}, "threshold_shift_V": -0.128, "largest_force_left_eV_per_angstrom": 0.107, "dopants": {"Al": {"effective_coordination_number": 4.62, "oxygen_bond_angstrom": 1.814, "share_of_its_oxygens_on_Si": 0.5, "share_of_its_oxygens_on_Hf": 0.5}, "Ti": {"effective_coordination_number": 3.45, "oxygen_bond_angstrom": 1.819, "share_of_its_oxygens_on_Si": 0.38, "share_of_its_oxygens_on_Hf": 0.62}}, "Si_O_Si_bridges": 41, "oxygens_on_one_Si": 14, "O_O_bonds": 0}, "structure_from_the_learned_potentials": {"cell_angstrom": [10.5, 10.5, 28.0], "elements": "Si O Si O Si O Si Si O O O Si O Si O O O Si O O O O Si O Si O O O O Si O O O O O O Si Si Si Si Si O O O O O Si O O O O O O O O O Si O O O Si Si O O O Si O Si O O Si Si O O Hf Hf O O Hf O Hf O O O O Hf Hf O Hf O Hf O O Hf O O O O O Hf O Hf O O O O Hf O O O O Hf O O Hf O O Hf Hf O O Hf O Hf Hf O Hf O O O Hf O O O Hf O O O O O O Hf Hf O O O O O O Al O Al Ti O Ti", "tags": "01010000111111011111110110011001001011101000011110000010000101001101001012122112212112211222111221112121111122121111221112221212122122122212122211111111111", "positions_angstrom": [[3.743, 9.258, 7.483], [5.281, 3.122, 11.162], [0.996, 9.025, 6.641], [3.993, 0.41, 11.927], [5.669, 6.847, 7.649], [3.729, 0.395, 7.696], [1.188, 6.043, 6.322], [9.689, 3.949, 6.09], [9.608, 6.371, 12.715], [3.902, 9.404, 16.667], [0.189, 0.992, 15.06], [8.678, 1.345, 9.568], [1.69, 7.154, 10.214], [1.947, 5.527, 10.509], [6.398, 7.084, 9.074], [9.166, 0.778, 13.216], [1.757, 6.828, 16.893], [0.153, 1.522, 13.514], [0.492, 4.796, 10.125], [2.763, 2.079, 10.535], [5.308, 1.651, 14.077], [2.946, 7.667, 14.737], [3.985, 4.706, 6.443], [8.819, 8.964, 12.853], [2.423, 6.311, 15.475], [5.349, 4.508, 5.517], [6.988, 3.467, 7.351], [8.48, 2.642, 10.486], [3.518, 5.256, 15.884], [10.188, 5.199, 8.756], [9.614, 4.097, 7.718], [8.738, 0.073, 10.644], [8.946, 6.193, 9.04], [3.477, 3.138, 6.682], [1.979, 5.407, 12.129], [4.702, 2.614, 8.763], [5.132, 0.384, 13.077], [8.38, 7.384, 12.57], [4.016, 3.128, 10.169], [4.295, 1.884, 7.379], [8.251, 10.37, 12.165], [2.595, 9.152, 6.333], [4.532, 5.652, 7.693], [8.241, 4.316, 5.385], [0.747, 9.041, 8.252], [3.201, 4.598, 10.001], [4.104, 8.73, 15.181], [7.851, 7.522, 11.074], [7.45, 3.234, 12.98], [8.18, 1.117, 6.347], [0.695, 7.567, 5.974], [9.844, 1.242, 8.356], [0.072, 10.287, 6.153], [0.232, 5.026, 5.504], [1.818, 9.92, 10.592], [2.716, 5.594, 5.918], [6.854, 4.629, 6.2], [5.634, 1.477, 6.566], [7.288, 1.22, 8.758], [6.645, 0.031, 12.458], [9.772, 1.103, 6.705], [7.024, 7.49, 15.175], [5.046, 8.304, 7.146], [3.22, 8.6, 8.876], [7.169, 5.056, 10.658], [7.582, 6.387, 9.934], [6.85, 6.189, 6.709], [1.768, 8.662, 9.53], [0.929, 5.877, 7.933], [10.278, 2.436, 5.906], [2.482, 0.71, 11.383], [7.044, 1.832, 7.261], [9.32, 10.196, 16.903], [3.086, 3.102, 20.602], [0.406, 5.004, 13.148], [1.837, 6.594, 22.189], [5.94, 4.848, 22.612], [9.49, 4.79, 18.934], [2.797, 10.075, 18.514], [0.691, 4.845, 22.615], [1.838, 3.096, 22.189], [1.082, 5.5, 14.947], [8.335, 3.095, 20.603], [4.258, 1.193, 18.818], [6.999, 1.45, 18.743], [9.749, 8.344, 21.084], [7.087, 3.096, 22.189], [4.743, 6.81, 17.5], [2.958, 3.131, 18.435], [0.693, 8.345, 22.609], [4.5, 8.348, 21.084], [5.614, 10.098, 20.799], [4.515, 3.076, 17.075], [5.353, 4.993, 16.814], [9.53, 1.355, 18.871], [0.692, 1.346, 22.612], [8.334, 6.599, 20.602], [1.729, 8.308, 18.829], [4.211, 4.825, 18.943], [5.668, 1.392, 17.287], [3.134, 4.85, 22.561], [8.12, 6.469, 18.349], [0.363, 6.593, 20.799], [9.729, 6.556, 17.118], [6.983, 8.144, 18.574], [1.735, 4.909, 18.668], [8.013, 10.016, 18.5], [9.46, 8.443, 18.904], [0.365, 3.096, 20.798], [3.084, 10.096, 20.601], [9.599, 3.199, 16.943], [9.75, 4.844, 21.086], [1.578, 3.1, 16.886], [6.978, 4.708, 18.225], [0.362, 1.427, 17.225], [0.058, 8.563, 15.221], [8.384, 1.35, 22.56], [1.836, 10.095, 22.186], [0.304, 8.383, 17.346], [1.364, 10.121, 17.072], [1.372, 0.98, 12.579], [9.75, 1.347, 21.085], [5.942, 1.346, 22.614], [7.086, 6.597, 22.188], [8.221, 3.084, 18.408], [3.134, 8.346, 22.559], [3.04, 6.604, 18.575], [3.134, 1.348, 22.554], [7.85, 8.868, 15.301], [8.381, 4.848, 22.557], [4.5, 4.848, 21.085], [1.769, 1.408, 18.738], [8.385, 8.347, 22.561], [8.334, 10.098, 20.603], [0.344, 4.8, 17.262], [5.614, 3.097, 20.8], [3.085, 6.597, 20.602], [5.943, 8.349, 22.612], [7.195, 6.44, 16.401], [0.361, 10.095, 20.799], [5.909, 4.529, 14.955], [4.502, 1.346, 21.083], [7.088, 10.097, 22.19], [5.613, 6.598, 20.798], [5.479, 7.91, 15.41], [4.257, 8.567, 19.037], [4.463, 9.749, 14.026], [6.314, 10.006, 17.247], [7.103, 2.416, 16.281], [5.42, 8.466, 17.66], [0.034, 3.105, 13.361], [7.052, 3.45, 11.25], [9.405, 9.786, 14.978], [7.274, 6.948, 13.675], [6.566, 2.979, 14.474]]}, "structure_after_r2SCAN": {"cell_angstrom": [10.5, 10.5, 28.0], "elements": "Si O Si O Si O Si Si O O O Si O Si O O O Si O O O O Si O Si O O O O Si O O O O O O Si Si Si Si Si O O O O O Si O O O O O O O O O Si O O O Si Si O O O Si O Si O O Si Si O O Hf Hf O O Hf O Hf O O O O Hf Hf O Hf O Hf O O Hf O O O O O Hf O Hf O O O O Hf O O O O Hf O O Hf O O Hf Hf O O Hf O Hf Hf O Hf O O O Hf O O O Hf O O O O O O Hf Hf O O O O O O Al O Al Ti O Ti", "tags": "01010000111111011111110110011001001011101000011110000010000101001101001012122112212112211222111221112121111122121111221112221212122122122212122211111111111", "positions_angstrom": [[3.743, 9.258, 7.483], [5.267, 3.183, 11.147], [0.996, 9.025, 6.641], [4.0, 0.51, 11.97], [5.669, 6.847, 7.649], [3.729, 0.395, 7.696], [1.188, 6.043, 6.322], [9.689, 3.949, 6.09], [9.669, 6.427, 12.699], [3.975, 9.269, 16.436], [0.269, 0.964, 14.942], [8.682, 1.354, 9.555], [1.68, 7.176, 10.204], [1.964, 5.554, 10.471], [6.398, 7.084, 9.074], [9.196, 0.786, 13.136], [1.883, 6.887, 16.681], [0.16, 1.547, 13.438], [0.49, 4.818, 10.137], [2.769, 2.111, 10.496], [5.392, 1.432, 14.209], [3.263, 7.366, 14.535], [3.985, 4.706, 6.443], [8.792, 8.977, 12.838], [2.562, 6.173, 15.382], [5.349, 4.508, 5.517], [6.988, 3.467, 7.351], [8.461, 2.649, 10.473], [3.486, 5.128, 16.119], [10.188, 5.199, 8.756], [9.614, 4.097, 7.718], [8.786, 0.068, 10.597], [8.946, 6.193, 9.04], [3.477, 3.138, 6.682], [2.047, 5.413, 12.089], [4.702, 2.614, 8.763], [5.185, 0.302, 13.048], [8.404, 7.388, 12.512], [4.012, 3.165, 10.143], [4.295, 1.884, 7.379], [8.275, 10.386, 12.107], [2.595, 9.152, 6.333], [4.532, 5.652, 7.693], [8.241, 4.316, 5.385], [0.747, 9.041, 8.252], [3.196, 4.623, 9.93], [4.288, 8.546, 15.007], [7.918, 7.572, 11.01], [7.414, 3.224, 12.95], [8.18, 1.117, 6.347], [0.695, 7.567, 5.974], [9.844, 1.242, 8.356], [0.072, 10.287, 6.153], [0.232, 5.026, 5.504], [1.865, 9.947, 10.575], [2.716, 5.594, 5.918], [6.854, 4.629, 6.2], [5.634, 1.477, 6.566], [7.288, 1.22, 8.758], [6.675, 0.06, 12.349], [9.772, 1.103, 6.705], [7.193, 7.269, 15.099], [5.046, 8.304, 7.146], [3.22, 8.6, 8.876], [7.202, 5.098, 10.696], [7.594, 6.407, 9.922], [6.85, 6.189, 6.709], [1.771, 8.682, 9.529], [0.929, 5.877, 7.933], [10.278, 2.436, 5.906], [2.507, 0.752, 11.356], [7.044, 1.832, 7.261], [9.409, 10.169, 16.712], [3.218, 3.029, 20.399], [0.442, 5.007, 13.046], [1.969, 6.521, 21.986], [6.072, 4.775, 22.41], [9.623, 4.712, 18.737], [2.923, 9.981, 18.328], [0.822, 4.772, 22.412], [1.969, 3.023, 21.986], [1.223, 5.386, 14.825], [8.467, 3.022, 20.4], [4.407, 1.074, 18.634], [7.126, 1.365, 18.524], [9.881, 8.271, 20.882], [7.219, 3.024, 21.986], [4.946, 6.688, 17.361], [3.015, 3.076, 18.242], [0.824, 8.272, 22.406], [4.631, 8.275, 20.881], [5.746, 10.025, 20.596], [4.539, 2.941, 16.908], [5.498, 4.826, 16.778], [9.643, 1.292, 18.695], [0.824, 1.274, 22.409], [8.466, 6.526, 20.399], [1.854, 8.23, 18.664], [4.335, 4.72, 18.758], [5.743, 1.315, 17.114], [3.265, 4.777, 22.358], [8.266, 6.387, 18.187], [0.495, 6.52, 20.596], [9.857, 6.483, 16.918], [7.131, 8.059, 18.306], [1.83, 4.863, 18.469], [8.121, 9.942, 18.299], [9.58, 8.381, 18.714], [0.497, 3.024, 20.596], [3.215, 10.023, 20.398], [9.669, 3.123, 16.752], [9.882, 4.771, 20.883], [1.64, 3.012, 16.707], [7.079, 4.671, 18.239], [0.461, 1.349, 17.073], [0.316, 8.594, 15.012], [8.516, 1.277, 22.357], [1.968, 10.022, 21.983], [0.436, 8.316, 17.177], [1.462, 10.057, 16.925], [1.375, 1.032, 12.503], [9.882, 1.274, 20.882], [6.073, 1.273, 22.411], [7.217, 6.524, 21.985], [8.304, 3.026, 18.228], [3.266, 8.274, 22.356], [3.177, 6.506, 18.341], [3.266, 1.275, 22.351], [8.211, 8.475, 15.346], [8.513, 4.775, 22.354], [4.631, 4.775, 20.882], [1.904, 1.336, 18.562], [8.517, 8.274, 22.358], [8.466, 10.025, 20.4], [0.432, 4.702, 17.067], [5.745, 3.024, 20.597], [3.216, 6.524, 20.399], [6.074, 8.276, 22.409], [7.317, 6.103, 16.21], [0.493, 10.022, 20.596], [5.658, 4.494, 14.763], [4.634, 1.274, 20.88], [7.22, 10.024, 21.987], [5.745, 6.526, 20.595], [5.732, 7.906, 15.413], [4.409, 8.499, 18.813], [4.632, 9.468, 13.768], [6.424, 9.951, 17.033], [7.064, 2.68, 16.251], [5.563, 8.374, 17.418], [0.004, 3.129, 13.286], [7.039, 3.476, 11.227], [9.538, 9.677, 14.827], [7.252, 6.881, 13.53], [6.474, 3.005, 14.411]]}, "run_times": ["melt and quench of 2 cells with the learned potential PET-MAD, 64 runs (155 atoms): 1,878 to 4,129 s each on 4 vCPUs (AMD EPYC, Intel Xeon).", "r²SCAN relaxation, 128 runs (155 atoms): 105 to 705 s each on 16 vCPUs (AMD EPYC, Intel Xeon).", "HSE06 single point, 4 runs (155 atoms): 358 to 824 s each on 16 vCPUs (AMD EPYC, Intel Xeon)."]}